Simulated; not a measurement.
{"formula": "SrCu2GaF8", "space_group": "P-1", "property": "relaxed structure and formation energy", "method": {"name": "r²SCAN+U (U = 3 eV on Cu)", "program": "dft", "known_error": "On oxides, oxysalts and halides of mono- and divalent Cu in our tests, each left out of the fit of its elements' energies, it missed measured formation enthalpies by 0.02 eV per atom on average. Its competing phases and elements may have used any of our builds. Put on one zero, their energies agreed within 0.13 meV per atom in nine of ten, but about one magnetic run in fifty ended in another state."}, "notes": ["The hull is built from a list of measured and predicted phases of these elements, in the same method. Most of those were relaxed by a learned potential and then loosely by DFT, which in a few left the potential's cell as it was.", "The energies of the metals with a U, and of O₂, F₂ and Cl₂, each have a shift that is fitted to measured formation enthalpies.", "The states at the Fermi level are averaged over about 0.1 eV.", "A label such as F1 counts that element's sites, in the structure's order.", "Our list of phases has no other structure of this formula, so none was compared.", "r²SCAN+U can choose the wrong magnetic order, or give one to a crystal that really has none."], "caution": "Some of these results are doubtful; see the notes after them.", "structure": {"cell": {"a": 4.659, "b": 5.006, "c": 6.959, "alpha": 81.23, "beta": 86.11, "gamma": 86.48}, "sites": [["Sr", "1a", 0, 0, 0], ["Cu", "2i", 0.4676, 0.4765, 0.2556], ["Ga", "1b", 0, 0, 0.5], ["F", "2i", 0.156, 0.7718, 0.7187], ["F", "2i", 0.1801, 0.793, 0.3137], ["F", "2i", 0.3052, 0.2348, 0.4781], ["F", "2i", 0.4008, 0.28, 0.9752]], "relaxed_in": "r²SCAN+U (U = 3 eV on Cu)", "before_relaxation": {"source": "a calculated one from the Alexandria database", "space_group": "P-1", "cell": {"a": 4.783, "b": 5.082, "c": 7.094, "alpha": 81.78, "beta": 86.02, "gamma": 86.21}, "sites": [["Sr", "1a", 0, 0, 0], ["Cu", "2i", 0.4737, 0.4804, 0.2621], ["Ga", "1b", 0, 0, 0.5], ["F", "2i", 0.1714, 0.7855, 0.7163], ["F", "2i", 0.181, 0.7962, 0.31], ["F", "2i", 0.2943, 0.2428, 0.4717], ["F", "2i", 0.3771, 0.2913, 0.9596]]}}, "values": {"formation_energy_eV_per_atom": -2.651, "energy_above_hull_meV_per_atom": 111, "band_gap_eV": 0.0, "states_at_fermi_level_per_eV_per_atom": 0.47, "unenhanced_sommerfeld_coefficient_mJ_per_K2_per_mol_of_atoms": 1.11, "density_g_per_cm3": 4.53, "volume_Å3_per_atom": 13.32, "magnetic_order": "ferromagnetic", "kind_of_order_is_decided_in_this_method": false, "net_moment_μB_per_formula_unit": 1.0, "dimensions_of_bonding": 3, "is_polar": false, "nearest_neighbours_Å": {"Ga–F": 1.88, "Cu–F": 1.95, "Sr–F": 2.38}, "neighbours": {"Sr": "8 F (6 at 2.38 to 2.46 and 2 at 3.05 Å)", "Cu": "5 F (4 at 1.95 to 2.09 and 1 at 2.36 Å) [1 more F at 2.81 Å]", "Ga": "6 F (2 at 1.88, 2 at 1.90 and 2 at 1.91 Å) [GaF₆ octahedron, angles 86 to 94°]", "F1 and F2": "1 Ga at 1.90 to 1.91 Å, 1 Cu at 2.08 to 2.09 Å (Ga–F–Cu 132 to 148°) and 1 Sr at 2.45 to 2.46 Å", "F3": "1 Ga at 1.88 Å and 1 Cu at 1.95 Å (Ga–F–Cu 131°)", "F4": "2 Cu at 1.95 and 2.36 Å and 2 Sr at 2.38 and 3.05 Å"}, "shortest_distances_of_other_pairs_Å": {"Cu–Cu": 3.48, "Sr–Ga": 3.48, "Cu–Ga": 3.5, "Sr–Cu": 3.63}, "lowest_mixture_of_other_formulas": [{"formula": "SrGaF5", "space_group": "P2_1/c", "share_of_atoms": 0.583, "formation_energy_eV_per_atom": -3.527, "structure_is_by_analogy": true}, {"formula": "CuF2", "space_group": "P2_1/c", "share_of_atoms": 0.375, "formation_energy_eV_per_atom": -1.878, "structure_is_from": "the Materials Project"}, {"formula": "Cu", "share_of_atoms": 0.042}], "energy_above_that_mixture_meV_per_atom": 111}, "notes_on_the_results": {"notes": ["DFT reaches this structure both by itself and after a learned potential has taken the relaxation's first steps. No distortion of lower symmetry was looked for, except any that an order of spins or orbitals brings, so the crystal may be unstable against one.", "Through its 8 F, Sr shares edges with 2 Sr, 4 Cu and 2 Ga, and corners with 4 Cu. Through its 5 F, Cu shares edges with 2 Sr and 1 Cu, and corners with 2 Sr and 3 Ga. Through its 6 F, Ga shares edges with 2 Sr, and corners with 6 Cu.", "The formation energy is relative to fcc Sr (ferromagnetic in r²SCAN, unlike the real metal; the moments lower that metal by about 8 meV per Sr atom), Cu's fitted energy, α-Ga and F₂'s fitted energy.", "The lowest calculated mixture of competing phases rests on the fitted energy of Cu, with which that metal's compounds are usually off by 0.1 eV for each of its atoms, and seldom by over 0.3. Alloys and other metal-rich compounds of Cu are left out in r²SCAN+U, and one of them might lower the mixture.", "The magnetic order is undecided, since the lowest states are too close to rank with confidence.", "Occupations of the d shells' natural orbitals, out of 1 for each spin, with U = 3 eV on Cu: Cu, majority 1.00 × 3, 0.99 × 2 and minority 1.00 × 3, 0.99, 0.58.", "The electrons with a U may settle in several states, and this is the lowest that a search found in this cell.", "Its Fermi level lies about 0.2 eV above a gap of about 1.9 eV, with 1 electron between them for every 12 atoms, and about 0.2 eV below a gap of about 1.5 eV, with 1 hole between them for every 12 atoms.", "The crystal comes out as a metal with its U, which suits insulators: a U favours moments, and an order of charges or orbitals that would open a gap can be missed."]}, "run_times": {"relaxation_and_ground_state": ["The learned potential PET-MAD, first guess at the structure, which DFT may not use (12 atoms): 18 s on 4 vCPUs (AMD EPYC).", "r²SCAN+U single point, 6 runs (12 atoms, spin-polarised): from 6 s (32 k-points, light settings) to 18 s (60 k-points) on 4 vCPUs (AMD EPYC), summing to 83 s.", "r²SCAN+U single point, 26 runs: from 9 s (12 atoms, 192 k-points, light settings) to 1.9 min (48 atoms, 180 k-points, spin-polarised) on 16 vCPUs (AMD EPYC), summing to 11 min.", "r²SCAN+U search for the lowest filling of the orbitals, 3 runs (12 atoms, 18 k-points, spin-polarised, light settings): 14 to 53 s each on 4 vCPUs (AMD EPYC), summing to 2.0 min.", "r²SCAN+U relaxation, 2 runs (12 atoms, spin-polarised): 18 s (90 k-points, 6 steps) and 33 s (240 k-points, 8 steps) on 16 vCPUs (AMD EPYC).", "r²SCAN+U single point with band energies, 2 runs (12 atoms, 720 k-points, spin-polarised): 35 s (bands at 30 k-points) and 56 s (bands at 706 k-points) on 16 vCPUs (AMD EPYC).", "Together these used 3.8 vCPU-hours."]}}